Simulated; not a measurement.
{"formula": "LaPd2Ga2", "space_group": "P4/nmm", "property": "Bader charges", "method": {"name": "r²SCAN, with Bader's analysis of the density", "program": "our DFT code", "known_error": "In our tests on over 100 crystals, our DFT code's and VASP's mean charges of an element differed by 0.01 e in the median, and by about 0.3 e at most, in perchlorates, where our DFT code's match a calculation with all the electrons."}, "notes": ["Sites are numbered by element in the order of the structure's list, and are given only where an element's atoms differ by 0.05 e or more.", "A Bader charge is not an oxidation state: in a salt it's usually smaller, and in an alloy it also counts how the atoms share the space.", "Our own script averages the atoms' charges, and gives any maximum of the density on a bond between two like atoms of a non-metal or metalloid to those atoms.", "Electrons between the atoms, as in an electride, count as an atom's unless the density has a maximum there."], "caution": "The crystal's structure or ground state is in some doubt; see the notes after the results.", "values": {"mean_charges_e": {"La": 1.61, "Pd": -0.95, "Ga": 0.15}, "charges_of_unlike_sites_e": {"Pd1": -0.8, "Pd2": -1.1, "Ga1": 0.12, "Ga2": 0.18}, "mean_basin_volumes_Å3": {"La": 22.1, "Pd": 21.8, "Ga": 16.2}}, "structure": {"origin_choice": 2, "cell": {"a": 4.426, "c": 10.008}, "sites": [["La", "2c", 0.25, 0.25, 0.2508], ["Pd", "2a", 0.75, 0.25, 0], ["Pd", "2c", 0.25, 0.25, 0.6284], ["Ga", "2b", 0.75, 0.25, 0.5], ["Ga", "2c", 0.25, 0.25, 0.8779]], "relaxed_in": "r²SCAN", "starting_structure": "a calculated one from the Materials Project"}, "ground_state": {"method": "r²SCAN", "program": "our DFT code", "energy_above_hull_meV_per_atom": 0, "magnetic_order": "none"}, "notes_on_the_results": {"notes": ["The remaining notes are on the crystal's structure and ground state.", "Learned potentials relaxed some other structures of this formula and put them higher, and DFT didn't calculate them, so one may still be lower."]}, "run_times": {"this_property": ["Our DFT code, r²SCAN single point with Bader charges (10 atoms, 432 k-points): 24 s on 4 vCPUs (AMD EPYC)."]}}